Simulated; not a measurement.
{"formula": "K2GaAlF6", "space_group": "R-3", "property": "effective masses", "method": {"name": "r²SCAN without spin–orbit coupling or phonons, as the bare bands' conductivity masses, averaged over each edge's carriers at 300 K", "program": "The DFT code and BoltzTraP2 26.3.1", "known_error": "We have no test on bands as narrow as its holes', whose masses depend strongly on the functional, and whose real carriers often hop as small polarons, while in our tests the electrons' masses of 12 semiconductors were 8% off HSE06's."}, "notes": ["A carrier's mass is the harmonic mean over directions.", "The distance to the next band is the least at one k-point, among the states within 0.1 eV of the edge.", "Coordinates of k are in the reciprocal axes of the conventional cell.", "The remaining notes are on the crystal's structure and ground state.", "The gap of a halide in r²SCAN is typically 25 to 35% too narrow, by our tests."], "values": {"electron_mass_mₑ": 1.4, "electron_masses_by_direction_mₑ": {"in the ab plane": 1.1, "along c": 3.7}, "electron_density_of_states_mass_mₑ": 1.6, "effective_density_of_conduction_states_at_300_K_per_cm3": 5.3e+19, "conduction_bottom_at": "zone-boundary point k = (0, 0, 1.5)", "distance_to_the_next_conduction_band_eV": 1.15, "hole_mass_mₑ": 6.1, "hole_masses_by_direction_mₑ": {"in the ab plane": 5.6, "along c": 7.4}, "hole_density_of_states_mass_mₑ": 18, "effective_density_of_valence_states_at_300_K_per_cm3": 1.9e+21, "valence_top_at": "near k = (0.28, 0.47, 0.41)", "distance_to_the_next_valence_band_eV": 2.39}, "structure": {"cell": {"a": 6.096, "c": 14.192}, "sites": [["K", "6c", 0, 0, 0.2538], ["Ga", "3a", 0, 0, 0], ["Al", "3b", 0, 0, 0.5], ["F", "18f", 0.0623, 0.4664, 0.2405]], "relaxed_in": "r²SCAN", "starting_structure": "a calculated one from the Alexandria database"}, "ground_state": {"method": "r²SCAN", "program": "dft", "energy_above_hull_meV_per_atom": 119, "magnetic_order": "none"}, "run_times": {"this_property": ["r²SCAN single point with band energies, 2 runs (10 atoms, 4×4×4 k-mesh): 5 s (bands at 1 k-point) and 11 s (bands at 60 k-points) on 4 vCPUs (Intel Xeon).", "r²SCAN single point with band energies, 4 runs (10 atoms, 4×4×4 k-mesh): from 7 s (bands at 289 k-points) to 10 s (bands at 320 k-points) on 16 vCPUs (Intel Xeon), summing to 32 s.", "BoltzTraP2, band interpolation and Boltzmann transport (10 atoms, 2 bands, 548 irreducible k-points): 5 s on 4 vCPUs (AMD EPYC).", "Together these used 9.9 vCPU-minutes."]}}